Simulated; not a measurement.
{"formula": "Ca5Au10Cd2", "space_group": "Cmce", "property": "electric field gradients and quadrupole couplings", "method": {"name": "r²SCAN", "program": "dft", "known_error": "These runs use's own PAW data, which differ from the ground state's."}, "notes": ["The gradients are for atoms at rest. Vzz is the tensor's principal value of largest size. A coupling is the size of eQVzz/h, for the isotope's tabulated quadrupole moment Q (Stone, IAEA, INDC(NDS)-0833, 2021). A site's number counts its element's sites in the structure's order.", "Spin–orbit coupling is left out, which can move the gradients at and beside Au. In our tests it moved some heavy elements' by next to nothing, and Bi's in Bi₂Se₃ by over half."], "caution": "Some of these results are doubtful; see the notes after them.", "values": {"sites": {"Ca1": {"Vzz_1e21_V_per_m2": -2.31, "asymmetry": 0.72, "isotope": "43Ca", "quadrupole_coupling_size_MHz": 2.27, "highest_NQR_line_MHz": 0.46}, "Ca2": {"Vzz_1e21_V_per_m2": 0.95, "asymmetry": 0.74, "isotope": "43Ca", "quadrupole_coupling_size_MHz": 0.934, "highest_NQR_line_MHz": 0.188}, "Ca3": {"Vzz_1e21_V_per_m2": -1.07, "asymmetry": 0.34, "isotope": "43Ca", "quadrupole_coupling_size_MHz": 1.05, "highest_NQR_line_MHz": 0.223}, "Au1": {"Vzz_1e21_V_per_m2": 6.09, "asymmetry": 0.6, "Vzz_axis": "along its bonds to Au and Ca", "isotope": "197Au", "quadrupole_coupling_size_MHz": 80.6, "highest_NQR_line_MHz": 42.6}, "Au2": {"Vzz_1e21_V_per_m2": 13.9, "asymmetry": 0.55, "Vzz_axis": "towards a neighbouring Ca", "isotope": "197Au", "quadrupole_coupling_size_MHz": 184, "highest_NQR_line_MHz": 96.5}, "Au3": {"Vzz_1e21_V_per_m2": 13.8, "asymmetry": 0.89, "Vzz_axis": "towards a neighbouring Ca", "isotope": "197Au", "quadrupole_coupling_size_MHz": 182, "highest_NQR_line_MHz": 102}, "Cd": {"Vzz_1e21_V_per_m2": 3.77, "asymmetry": 0.11}}}, "structure": {"cell": {"a": 13.914, "b": 10.155, "c": 10.266}, "sites": [["Ca", "4a", 0, 0, 0], ["Ca", "8d", 0.3029, 0, 0], ["Ca", "8f", 0, 0.1925, 0.2998], ["Au", "8f", 0, 0.1023, 0.5959], ["Au", "16g", 0.1448, 0.0336, 0.7889], ["Au", "16g", 0.1453, 0.2118, 0.0116], ["Cd", "8e", 0.25, 0.2177, 0.25]], "relaxed_in": "r²SCAN", "starting_structure": "a calculated one from the Open Quantum Materials Database"}, "ground_state": {"method": "r²SCAN", "program": "dft", "energy_above_hull_meV_per_atom": 0, "magnetic_order": "none"}, "notes_on_the_results": {"notes": ["At Au1, a coarser mesh of k-points changes the gradient by 13%.", "At Au3, a coarser mesh of k-points changes the gradient by 6%.", "By Löwdin's projections in the DFT code, Au1's d orbitals hold 9.73 electrons, and dxy + dx²−y² − (dxz + dyz)/2 − dz² is −0.01, with z along the axis of Vzz; Au2's d orbitals hold 9.75 electrons, and dxy + dx²−y² − (dxz + dyz)/2 − dz² is +0.01, with z along the axis of Vzz; Au3's d orbitals hold 9.75 electrons, and dxy + dx²−y² − (dxz + dyz)/2 − dz² is +0.01, with z along the axis of Vzz. These counts move charge from anions to cations, so they compare only between sites with like neighbours, and to about 0.03 electron. A positive imbalance makes Vzz more positive, but uneven p orbitals, which aren't counted, often outweigh it.", "The gradient at Au1, Au2 and Au3 is less sure than the known error says. Those of linear gold(I) were 11 to 38% too small, and those of square-planar gold(III) up to 1.9 mm/s off, most of all where the measured one is near zero.", "At Ca1, Ca2, Ca3 and Cd, a coarser mesh of k-points may change the gradient by up to a quarter, or by 0.04 × 10²¹ V/m² where it is small.", "Where the asymmetry is near 1, Vzz's sign and axis say little."]}, "run_times": {"this_property": ["r²SCAN single point with electric field gradients (34 atoms, 144 k-points): 34 s on 16 vCPUs (Intel Xeon).", "r²SCAN single point with electric field gradients on a coarser k-mesh as a check (34 atoms, 72 k-points): 3.2 min on 4 vCPUs (Intel Xeon).", "r²SCAN single point (34 atoms, 128 k-points): 2.3 min on 16 vCPUs (Intel Xeon).", "Together these used 59 vCPU-minutes."]}}